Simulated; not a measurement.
{"formula": "PbTiO3", "space_group": "P4mm", "property": "infrared spectrum", "method": {"name": "r²SCAN, from the harmonic vibrations at Γ and the Born charges", "program": "dft", "known_error": "In our tests of r²SCAN on 200 measured infrared and Raman lines of 41 crystals, half of the frequencies were within 1.6% and nine in ten within 7%, soft ones worst, but no intensity was compared with a measurement."}, "notes": ["By symmetry, the optical modes are B1, seen in Raman spectra alone; and 3A1 + 4E, seen in both Raman and infrared spectra.", "The lines are at their harmonic, transverse frequencies. Stability away from Γ wasn't calculated. Intensities are areas, averaged over directions and for a mole of the formula as it's written. A relative one has the largest as 100, and is null where symmetry forbids the line. Brackets give the direction of the field that is absorbed. Only the main shares of the kinetic energy are given. A line with no motion named may still stretch bonds.", "r²SCAN can greatly overstate the polar distortion of a salt of Pb or Bi, and the frequencies and the static permittivity may then be well off.", "The values leave out spin–orbit coupling.", "The remaining notes are on the crystal's structure and ground state.", "The gap in r²SCAN is typically 20 to 30% too narrow, by our tests."], "caution": "The crystal's structure or ground state is in some doubt; see the notes after the results.", "structure": {"cell": {"a": 3.842, "c": 4.486}, "sites": [["Pb", "1a", 0, 0, 0], ["Ti", "1b", 0.5, 0.5, 0.4515], ["O", "1b", 0.5, 0.5, 0.8396], ["O", "2c", 0.5, 0, 0.3486]], "relaxed_in": "r²SCAN", "starting_structure": "a measured one from the Crystallography Open Database"}, "values": {"infrared_active_lines": 7, "strongest_line_cm-1": 249, "its_intensity_km_per_mol": 3526, "total_intensity_km_per_mol": 7324, "highest_polar_longitudinal_frequency_cm-1": 860, "lines": [{"frequency_cm-1": 99, "symmetry": "E (⊥ c)", "relative_intensity": 16, "raman_active": true, "kinetic_energy": "O 42%, Pb 31%, Ti 27%"}, {"frequency_cm-1": 171, "symmetry": "A1 (∥ c)", "relative_intensity": 7, "raman_active": true, "kinetic_energy": "O 39%, Pb 31%, Ti 29%"}, {"frequency_cm-1": 249, "symmetry": "E (⊥ c)", "relative_intensity": 100, "raman_active": true, "kinetic_energy": "O 55%, Ti 45%", "motion": "stretches Ti–O"}, {"frequency_cm-1": 277, "symmetry": "E (⊥ c)", "relative_intensity": 3, "raman_active": true, "kinetic_energy": "O 89%"}, {"frequency_cm-1": 285, "symmetry": "B1", "relative_intensity": null, "raman_active": true, "kinetic_energy": "O 100%"}, {"frequency_cm-1": 401, "symmetry": "A1 (∥ c)", "relative_intensity": 18, "raman_active": true, "kinetic_energy": "O 67%, Ti 33%"}, {"frequency_cm-1": 513, "symmetry": "E (⊥ c)", "relative_intensity": 31, "raman_active": true, "kinetic_energy": "O 98%", "motion": "stretches Ti–O"}, {"frequency_cm-1": 741, "symmetry": "A1 (∥ c)", "relative_intensity": 33, "raman_active": true, "kinetic_energy": "O 78%, Ti 22%", "motion": "stretches Ti–O"}]}, "ground_state": {"method": "r²SCAN", "program": "dft", "energy_above_hull_meV_per_atom": 0, "magnetic_order": "none"}, "notes_on_the_results": {"notes": ["The measured lines, matched by symmetry and order, are as quoted by Choudhury et al. (arXiv:0803.1729).", "The Born charges, as means over directions and each element's atoms, are 3.53 for Pb, 5.31 for Ti and −2.95 for O.", "The remaining notes are on the crystal's structure and ground state.", "Its cell's c ends 8% longer than in the measured structure from which it began, which is beyond the usual error."]}, "run_times": {"this_property": ["r²SCAN DFPT Γ-point phonons, permittivity and Born charges with their ground state (5 atoms, 150 k-points, 600-point k-mesh for the field's response in a reduced basis): 6.4 min on 4 vCPUs (Intel Xeon)."]}}